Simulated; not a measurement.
{"formula": "Ba3Zn4Al4", "space_group": "I-43m", "property": "orbital make-up of the electronic states", "method": {"name": "r²SCAN, with Löwdin's projections of the states", "program": "our DFT code", "known_error": "In our tests on 61 crystals, our DFT code and VASP agreed within 0.05 eV on a centre and 1 point on a share nine times in ten, but another choice of orbitals often changes a share by 10 to 60% of itself, and typically moves a centre by 0.1 eV, or by 0.3 for an early metal's d and 0.7 for a metal's p."}, "notes": ["Our DFT code projects the states on free atoms' orbitals, made orthogonal by Löwdin's method, and our own script averages over energy, so counts and shares are approximate.", "A shell's centre is the mean energy of the middle 80% of its filled states, over all its element's atoms, and its marks are the means around their 10% and 90% points. Its count includes its share of the bonds, so a formally empty shell has one too.", "In our tests against measurement (in arXiv:1505.05245 and arXiv:2007.11150), r²SCAN put the d states of Zn and Cd 1.6 to 3.2 eV too high.", "Energies are from the Fermi level, and states are counted down to −17 eV. A shell may have gaps between its marks, so its centre is a mean and needn't be a level. Weight in a distant band can pull a mark far out, and the centre too.", "Densities of states are of both spins, and are converged to about 5%, except beside narrow peaks and in dips. Those at the Fermi level are averaged over about 0.1 eV, so beside a steep edge they take in its tail.", "The rest of the states lies in shells that aren't named, such as most elements' outer s, or in no orbital, as between the atoms. Most metals' empty p shells aren't projected on, so their neighbours' counts and shares take in part of that weight.", "The empty d shell of Ba is projected on for the shares, and not for the counts.", "The d shell of Ba is wide enough to take in part of the neighbours' states, so its weight at the Fermi level can be too high.", "These states are calculated without spin–orbit coupling, which would split Ba 5p."], "values": {"filled_shells": {"Ba 5p": {"electrons_per_atom": 6.0, "centre_eV": -13.68, "lower_mark_eV": -13.9, "upper_mark_eV": -13.1}, "Zn 3d": {"electrons_per_atom": 10.0, "centre_eV": -7.31, "lower_mark_eV": -7.5, "upper_mark_eV": -7.2}, "Al 3p": {"electrons_per_atom": 3.1, "centre_eV": -2.21, "lower_mark_eV": -6.8, "upper_mark_eV": -0.3}}, "states_at_the_fermi_level_per_eV_per_atom": 0.52, "mean_states_per_eV_per_atom_in_ranges_from_the_fermi_level": {"−1.5 to 0 eV": 0.56, "−0.3 to 0 eV": 0.54, "0 to 0.3 eV": 0.36, "0 to 1.5 eV": 0.31}, "shares_at_the_fermi_level_percent": {"Ba 5d": 40, "Al 3p": 36, "Zn 3d": 1, "the rest": 24}, "states_at_the_fermi_level_per_eV_per_atom_of_its_element": {"Ba 5d": 0.75, "Zn 3d": 0.014, "Al 3p": 0.51}}, "structure": {"cell": {"a": 8.216}, "sites": [["Ba", "6b", 0, 0.5, 0.5], ["Zn", "8c", 0.182, 0.182, 0.182], ["Al", "8c", 0.3648, 0.3648, 0.3648]], "relaxed_in": "r²SCAN", "starting_structure": "a calculated one from the Alexandria database"}, "ground_state": {"method": "r²SCAN", "program": "our DFT code", "energy_above_hull_meV_per_atom": 52, "magnetic_order": "none"}, "notes_on_the_results": {"notes": ["Within 1.5 eV of the Fermi level the density of states, per eV and atom and averaged over about 0.1 eV, is highest (1.05) at −0.50 eV. It stays above half of that from −0.88 to −0.03 eV. Within 1.5 eV of the Fermi level it is lowest (0.21) at −1.05 eV."]}, "run_times": {"this_property": ["Our DFT code, r²SCAN single point with density of states, 2 runs (11 atoms, 6×6×6 k-mesh, 12×12×12 k-mesh for the density of states): 17 to 21 s each on 16 vCPUs (AMD EPYC).", "Of these, the runs added for the analysis of the shells (methods run: r²SCAN) used 4.5 vCPU-minutes.", "Of these, the runs added for the analysis of the Fermi level (methods run: r²SCAN) used 5.6 vCPU-minutes.", "A calculation may also rest on runs that weren't added for it."]}}